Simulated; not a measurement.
{"what": "Modifying a surface, as before an etch: added HF, on bare wurtzite ZnO(10-10)", "coverage": "6 HF molecules in the cell, which is 4.5 per nm², or 3/4 for each (1×1) cell of the unreconstructed face", "series": "The coverage changes, through 1, 2, 4, 6, 8 and 12 in the cell.", "method": "Plane-wave PAW DFT in our DFT code, with a smooth cutoff centred on 570 eV, a Γ-centred 2×2 mesh, a dipole correction, and Gaussian smearing of 0.02 eV, extrapolated to zero. Slabs and gases were relaxed in r²SCAN+rVV10. RPBE, rev-vdW-DF2 and HSE06 are single points on the r²SCAN+rVV10 structures and lattice, and of those only rev-vdW-DF2 has dispersion. The cell keeps the untreated lattice, so a modified layer can be strained. Energies have no zero-point, thermal or spin–orbit terms, and none is a barrier. Each slab's energy had a search for lower electronic states, spin-polarised ones included (a lighter one in HSE06). Each gas is the lowest of a few shapes, in each functional's own lowest spin, which needn't be the measured ground state.", "starting_surface": "Zn₆₄O₆₄, over 134.1 Å². The slab was cut from the bulk crystal, with 4 bilayers, of which the lowest 2 are held. Its back is bare and relaxed.", "search": "Basin hopping with short anneals, on the learned potentials PET-MAD-XS and PET-MAD-S (1.6), which have no spin, tried 14,941 structures, with the added atoms on the surface, in its bonds and beneath it. From the lowest, 200 more were tried on another learned potential. The lowest structures at a lower coverage (repeated at other sites) and with other added elements were also tried here, first on a learned potential. The surface's own atoms could move, but none was added or lost. A structure didn't count if a molecule had come off (but for a hydride that hydrogen bonds hold), if two like added atoms had bonded, if one lay among the held atoms, or if it stood over 6 Å above the starting top. DFT calculated 19 of them and relaxed 14, with PET-MAD-S choosing the optimiser's steps. The lowest in this cell needn't be the real surface's form, nor one that it can reach.", "known_errors": "This surface's values haven't been checked against measurements. On elemental metals, r²SCAN+rVV10 overbound 14 measured adatoms by a mean 12% of their bonds (0.41 eV), and RPBE erred by 5%. Against nine measured enthalpies of reactions among main-group gases, the bare electronic energies were off by a mean 2% (0.16 eV) in r²SCAN+rVV10, 8% in RPBE, 5% in rev-vdW-DF2 and 2% in HSE06. Against four of tungsten's fluorides, which also lack spin–orbit coupling, r²SCAN+rVV10 overbound by a mean 7% (0.9 eV). Removal energies haven't been checked against measurements, and aren't etch rates. They can jump by several eV between coverages, with how well the hole heals. Of about 1,600 whose remaining atoms another calculation also reached, a fifth were over 10% lower with the rest in its lowest known form. RPBE's removal energies can be far below the others'. In one test each on Si, TiN and HfO₂, relaxing the slabs in RPBE at its own volume raised them by 1, 5 and 19% (up to 0.65 eV), which closed under a fifth of that difference. A second search, twice as hard and from another seed, ended over 0.05 eV a cell above or below the first in 3 of 78 plain overlayers, and in 33 of 76 rebuilt layers. Those 33 differed by a median 3% of the mean reaction energy (0.04 eV), and four by over 10%. On the same structures and one k-point, VASP differed from our DFT code by a mean 0.7% in both 173 reaction energies (0.01 eV) and 100 removal energies (0.03 eV). Lower structures can still have been missed. A rebuilt layer's shift of levels depends on the structure that its search ended in, which all the methods share. In 76 such layers a second search moved it by a mean 22% (0.24 eV) in r²SCAN+rVV10, and by up to 2 eV, with a change of sign. It moved 78 plain overlayers' shifts by a mean 4%, and seven of those by 0.05 to 0.5 eV.", "lowest_structure_in_r²SCAN+rVV10": "Back bonds broken in the cell: 6. Added atoms that lie beneath a neighbour, other than H on N, O or a halogen: 0. Still whole: 0 of the 6 HF. New bonds among the surface's own atoms: 2 Zn–O. Formed, and still on the surface: 2 H₂O (2 bonded to an atom of the surface).", "reaction_energies_eV (negative is downhill)": [{"reaction": "HF(g) → HF(surface, split or whole)", "mean_from_the_starting_surface": {"r²SCAN+rVV10": -1.67, "RPBE": -1.2, "rev-vdW-DF2": -1.47, "HSE06": -1.48}, "methods_on_its_sign": "they agree", "mean_from_4_to_6_in_the_cell": {"r²SCAN+rVV10": -1.55, "RPBE": -1.04, "rev-vdW-DF2": -1.31, "HSE06": -1.28}}], "taking_off_an_atom": {"about": "The energy to take one atom of the surface into the gas, alone or with ligands from within 5 Å. PET-MAD-S ranked up to 12 unlike atoms that have enough within that reach, mostly with only their own and the nearest others, and DFT relaxed what the easiest of those left behind. That had no further search, so each value is an upper bound on its reaction's energy in this cell. A lone atom was taken from a modified site. Bonds and moves are net changes, since a like atom can drop into the hole. Only these products were tried.", "from_this_surface": [{"leaves_as": "ZnF₂(g)", "its_unpaired_electrons_in_r²SCAN+rVV10": 0, "energy_eV": {"r²SCAN+rVV10": 4.76, "RPBE": 2.81, "rev-vdW-DF2": 3.99, "HSE06": 4.0}, "methods_on_the_sign": "they agree", "bonds_cut": {"Zn–O": 2, "Zn–F": 2}, "its_ligands": "It had 2 of its 2 ligands already.", "atoms_tried": 8, "largest_move_of_the_rest_Å": 1.02}, {"leaves_as": "H₂O(g)", "its_unpaired_electrons_in_r²SCAN+rVV10": 0, "energy_eV": {"r²SCAN+rVV10": 1.67, "RPBE": 1.03, "rev-vdW-DF2": 1.5, "HSE06": 1.4}, "methods_on_the_sign": "they agree", "bonds_cut": {"Zn–O": 1}, "its_ligands": "It had 2 of its 2 ligands already.", "atoms_tried": 7, "largest_move_of_the_rest_Å": 0.35}]}, "the_modified_layer": {"about": "All in r²SCAN+rVV10, as means over each group. For the surface's own atoms, two numbers are the values before and after the modification. Bonds are judged by distance. A back bond joins two of the starting surface's atoms, other than H and terminal groups, and counts as broken once it's 25% longer or another atom has gone into it. ICOHP (more negative for a stronger covalent bond, and not a bond energy) and the bond order ICOBI come from our DFT code's own, still provisional projection, and compare only between bonds of the same elements. Bader's charges are left out where their basins are in doubt. Löwdin's depend on the projection, and show only trends.", "added_atoms": [{"atoms": "2 F, bonded to 3 Zn", "height_over_those_Å": 0.49, "Bader_charge_e": -0.78, "Löwdin_charge_e": -0.73, "F–Zn": {"length_Å": 2.045, "ICOHP_eV": -1.19, "ICOBI": 0.13}}, {"atoms": "2 F, bonded to 1 Zn", "height_over_those_Å": 1.62, "Bader_charge_e": -0.78, "Löwdin_charge_e": -0.69, "F–Zn": {"length_Å": 1.887, "ICOHP_eV": -1.91, "ICOBI": 0.22}}, {"atoms": "2 F, bonded to 2 Zn", "height_over_those_Å": 1.35, "Bader_charge_e": -0.75, "Löwdin_charge_e": -0.72, "F–Zn": {"length_Å": 1.984, "range_Å": [1.95, 2.02], "ICOHP_eV": -1.55, "ICOBI": 0.19}}, {"atoms": "6 H, bonded to 1 O", "height_over_those_Å": 0.23, "Bader_charge_e": 0.64, "Löwdin_charge_e": 0.41, "H–O": {"length_Å": 0.99, "ICOHP_eV": -9.01, "ICOBI": 0.71}}], "lowest_and_highest_added_atom_over_the_starting_top_Å": [-0.15, 1.85], "mean_distance_to_the_nearest_like_added_atom_Å": {"H": 1.95, "F": 3.58}, "the_surface's_atoms": [{"atoms": "2 O, bonded to 1 H of the added atoms", "rise_Å": -0.04, "Bader_charge_e": [-1.24, -1.27], "change_of_Löwdin_charge_e": 0.23, "back_bonds_an_atom": {"before": 3.0, "kept": 3.0}, "kept_back_bonds": {"to": "Zn", "length_Å": [1.885, 2.027], "ICOHP_eV": [-2.56, -1.67], "ICOBI": [0.339, 0.203]}}, {"atoms": "2 lifted O, bonded to 2 H of the added atoms", "rise_Å": 1.64, "Bader_charge_e": [-1.24, -1.24], "change_of_Löwdin_charge_e": 0.49, "back_bonds_an_atom": {"before": 3.0, "kept": 0.0, "broken": 3.0, "new": {"Zn": 1.0}}}, {"atoms": "8 Zn, bonded to 1 F of the added atoms", "rise_Å": 0.12, "Bader_charge_e": [1.27, 1.33], "change_of_Löwdin_charge_e": 0.03, "back_bonds_an_atom": {"before": 3.5, "kept": 3.0, "broken": 0.5}, "kept_back_bonds": {"to": "O", "length_Å": [1.932, 1.953], "ICOHP_eV": [-2.19, -2.1], "ICOBI": [0.284, 0.27]}}, {"atoms": "2 Zn, bonded to 2 F of the added atoms", "rise_Å": 0.31, "Bader_charge_e": [1.24, 1.36], "change_of_Löwdin_charge_e": 0.06, "back_bonds_an_atom": {"before": 3.0, "kept": 2.0, "broken": 1.0}, "kept_back_bonds": {"to": "O", "length_Å": [1.912, 1.943], "ICOHP_eV": [-2.2, -2.14], "ICOBI": [0.288, 0.28]}}], "broken_back_bonds_in_the_cell": 6}, "levels_eV": {"about": "The edges are the highest filled and lowest empty levels on the mesh, from the vacuum over the top face. The whole slab's are often states of its untreated back. They are a thin slab's, which may be surface states, and aren't the bulk's ionisation energy or electron affinity.", "edges": {"r²SCAN+rVV10": {"before": {"whole_slab": [-5.91, -4.65]}, "after": {"whole_slab": [-6.75, -5.42]}}, "HSE06": {"before": {"whole_slab": [-6.7, -4.17]}, "after": {"whole_slab": [-7.64, -5.03]}}}, "rise_of_the_vacuum_level_over_the_held_atoms'_potential": {"r²SCAN+rVV10": 0.81, "RPBE": 0.83, "rev-vdW-DF2": 0.77, "HSE06": 0.92}}, "other_structures": {"others_that_r²SCAN+rVV10_relaxed_to_within_0.01_to_0.2_eV_a_cell": 4, "some_with_other_sites_or_bonds (which needn't be the next lowest)": [{"r²SCAN+rVV10_energy_above_this_one_eV_a_cell": 0.14, "added_atoms": "6 F bonded to 1 Zn; 6 H bonded to 1 O. Broken bonds of the surface's own: 0."}]}, "structure": {"about": "Relaxed in r²SCAN+rVV10, in Cartesian Å, and without its 64 deepest atoms.", "cell": [[12.903, 0.0, 0.0], [0.0, 10.392, 0.0], [0.0, 0.0, 29.0]], "added": ["H 10.06 6.64 13.17", "H 3.60 1.44 13.17", "F 1.94 1.49 12.91", "F 8.39 6.68 12.91", "F 9.60 2.44 12.69", "F 3.15 7.64 12.69", "H 4.69 0.49 12.55", "H 11.15 5.69 12.55", "H 1.70 10.19 12.15", "H 8.15 5.00 12.15", "F 8.07 9.62 11.17", "F 1.62 4.42 11.17"], "others": ["O 4.57 1.40 12.95", "O 11.02 6.60 12.95", "Zn 11.28 7.79 11.37", "Zn 4.83 2.59 11.37", "Zn 11.10 2.63 11.34", "Zn 4.65 7.82 11.34", "Zn 8.21 2.53 11.33", "Zn 1.76 7.72 11.33", "O 11.26 9.66 11.32", "O 4.81 4.47 11.32", "O 4.83 9.73 11.32", "O 11.29 4.54 11.32", "Zn 8.05 7.59 11.29", "Zn 1.60 2.39 11.29", "O 1.62 9.75 11.28", "O 8.07 4.55 11.28", "O 6.55 1.95 10.51", "O 0.10 7.14 10.51", "O 12.79 1.97 10.49", "O 6.34 7.17 10.49", "Zn 12.79 10.38 10.46", "Zn 6.34 5.18 10.46", "Zn 6.35 10.39 10.40", "Zn 12.80 5.20 10.40", "Zn 9.82 10.35 10.34", "Zn 3.37 5.15 10.34", "Zn 3.31 10.38 10.34", "Zn 9.76 5.19 10.34", "O 3.23 1.95 10.31", "O 9.68 7.15 10.31", "O 9.66 1.87 10.18", "O 3.21 7.07 10.18", "Zn 0.02 7.77 8.59", "Zn 6.47 2.57 8.59", "O 0.01 9.74 8.58", "O 6.46 4.55 8.58", "Zn 6.43 7.76 8.57", "Zn 12.88 2.56 8.57", "O 0.00 4.54 8.56", "O 6.46 9.74 8.56", "O 3.22 9.74 8.49", "O 9.68 4.54 8.49", "O 9.67 9.72 8.48", "O 3.22 4.53 8.48", "Zn 3.23 2.57 8.46", "Zn 9.68 7.76 8.46", "Zn 3.22 7.77 8.38", "Zn 9.68 2.57 8.38", "Zn 4.86 5.16 7.62", "Zn 11.31 10.36 7.62", "Zn 1.59 10.38 7.62", "Zn 8.04 5.18 7.62", "Zn 8.05 10.37 7.62", "Zn 1.60 5.18 7.62", "Zn 4.86 10.38 7.61", "Zn 11.31 5.18 7.61", "O 11.33 7.15 7.59", "O 4.88 1.95 7.59", "O 1.58 1.96 7.58", "O 8.03 7.15 7.58", "O 1.57 7.14 7.55", "O 8.02 1.95 7.55", "O 4.88 7.13 7.55", "O 11.33 1.94 7.55"]}, "second_code": {"method": "r²SCAN+rVV10 single points on the same structures, in our DFT code and in VASP (600 eV), in eV. Both use one k-point, so they compare the codes and aren't converged values.", "HF(g) → HF(surface, split or whole)": {"our DFT code": -1.68, "VASP": -1.67}, "taking off ZnF₂(g)": {"our DFT code": 4.76, "VASP": 4.78}}, "run_times": ["r²SCAN+rVV10 relaxation of the starting surface in our DFT code, with other functionals' single points (128 atoms): 846 s on 16 vCPUs (AMD EPYC).", "r²SCAN+rVV10 relaxations of a gas in our DFT code, with other functionals' single points, 3 runs (2 to 3 atoms): 800 to 1,851 s each on 8 vCPUs (AMD EPYC, Intel Xeon).", "relaxations with the treatment undone, on the learned potential PET-MAD-S (1.6): 25 s on 16 vCPUs (AMD EPYC).", "HSE06 single points in our DFT code, from r²SCAN+rVV10's states, 2 runs (128 to 140 atoms): 46 to 107 s each on one H200.", "basin hopping on the learned potentials PET-MAD-XS and PET-MAD-S (1.6), 2 runs (140 atoms): 2,895 to 4,406 s each on 16 vCPUs (AMD EPYC, Intel Xeon).", "relaxations with a learned potential, and not DFT, 4 runs (140 atoms): 1 to 22 s each on one shared H100.", "r²SCAN+rVV10 relaxations of a coverage's candidates in our DFT code, with other functionals' single points (140 atoms): 5,474 s on 16 vCPUs (Intel Xeon).", "r²SCAN+rVV10 relaxations of the surfaces that products leave behind, in our DFT code, with other functionals' single points (137 atoms): 1,363 s on 16 vCPUs (AMD EPYC).", "single point with r²SCAN+rVV10 in our DFT code, 3 runs (128 to 140 atoms): 47 to 61 s each on 16 vCPUs (AMD EPYC)."]}